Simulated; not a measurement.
{"formula": "Tl2NpTe3", "space_group": "C2/m", "property": "effective masses", "method": {"name": "r²SCAN+rVV10 without spin–orbit coupling or phonons, as the bare bands' conductivity masses, averaged over each edge's carriers at 300 K", "program": "The DFT code and BoltzTraP2 26.3.1", "known_error": "We have no test on magnets or on bands as narrow as its electrons', whose masses depend strongly on the functional, and whose real carriers often hop as small polarons."}, "notes": ["A carrier's mass is the harmonic mean over directions.", "The distance to the next band is the least at one k-point, among the states within 0.1 eV of the edge.", "The moments are held in their order, which a real crystal may have lost at 300 K. Another order, even of nearly the same energy, can halve or double a heavy mass.", "In reality an actinide's 5f bands are much changed by spin–orbit coupling and by correlation, which are left out, so the figures for any edge that is made of them are only a rough guide.", "Coordinates of k are in the reciprocal axes of the conventional cell.", "The remaining notes are on the crystal's structure and ground state.", "A partly filled 5f shell has several states in r²SCAN, and a calculation can end in one that is up to 0.1 eV per atom above the lowest, with another gap and another ranking of the magnetic orders.", "The ground state's moments on neptunium are the spins alone, without the orbital moments that spin–orbit coupling brings. The real moments on neptunium, and their order, may be quite different, or they may vanish.", "r²SCAN+rVV10 can choose the wrong magnetic order, or give one to a crystal that really has none."], "caution": "The crystal's structure or ground state is in some doubt; see the notes after the results.", "structure": {"cell": {"a": 7.959, "b": 13.531, "c": 8.309, "beta": 107.89}, "sites": [["Tl", "2a", 0, 0, 0], ["Tl", "2d", 0, 0.5, 0.5], ["Tl", "4g", 0, 0.3468, 0], ["Np", "4h", 0, 0.1698, 0.5], ["Te", "4i", 0.2068, 0, 0.7099], ["Te", "8j", 0.2403, 0.182, 0.2721]], "relaxed_in": "r²SCAN+rVV10", "starting_structure": "a calculated one from the Alexandria database"}, "values": {"electron_mass_mₑ": 8.7, "electron_masses_by_direction_mₑ": {"at 15° from [10−1]": 7.4, "at 17° from [101]": 9.4, "along b": 9.7}, "electron_density_of_states_mass_mₑ": 12, "effective_density_of_conduction_states_at_300_K_per_cm3": 1e+21, "conduction_bottom_at": "zone-boundary point k = (0.5, 0.5, −0.5)", "distance_to_the_next_conduction_band_of_its_spin_eV": 0.0, "hole_mass_mₑ": 0.46, "hole_masses_by_direction_mₑ": {"along [10−1]": 0.18, "at 2° from [101]": 1.5, "along b": 6.2}, "hole_density_of_states_mass_mₑ": 1.1, "effective_density_of_valence_states_at_300_K_per_cm3": 2.7e+19, "valence_top_at": "zone-boundary point k = (0, 1, 0)", "distance_to_the_next_valence_band_of_its_spin_eV": 0.35}, "ground_state": {"method": "r²SCAN+rVV10", "program": "dft", "energy_above_hull_meV_per_atom": 38, "magnetic_order": "antiferromagnetic"}, "notes_on_the_results": {"notes": ["The remaining notes are on the crystal's structure and ground state.", "In r²SCAN+rVV10, a gap as narrow as this crystal's is often half the real one, or less."]}, "run_times": {"this_property": ["r²SCAN+rVV10 single point with band energies, 6 runs (12 atoms, 240 k-points, spin-polarised): from 2.5 min (bands at 46 k-points) to 14 min (bands at 320 k-points) on 16 vCPUs, summing to 56 min.", "BoltzTraP2, band interpolation and Boltzmann transport (12 atoms, 12 bands, 783 irreducible k-points): 31 s on 4 vCPUs (Intel Xeon).", "Together these used 15 vCPU-hours."]}}